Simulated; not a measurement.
{"formula": "CuAl2CrTi2S8", "space_group": "Cm", "property": "dielectric response", "method": {"name": "r²SCAN+U (U = 1 eV on Cr and 1.4 eV on Ti) finite displacements for the vibrations and the Born charges, by forces and Berry phases, and HSE06 perturbation theory for the electronic permittivity, at 0 K, in its magnetic order and averaged over that order's domains", "program": "dft", "known_error": "In our tests of this method on magnetic insulators in which HSE06 gave a value, most of them with a U, the electronic permittivity was typically 5% from the measured one (12 crystals, whose mean errors reached 10%), and the static one typically 7% (15, many measured at room temperature, whose mean errors reached 21%)."}, "notes": ["Perturbation theory here doesn't take r²SCAN with spin, so the electronic permittivity is HSE06's, on the same structure.", "HSE06, or a U, can also open a gap in a crystal that is really a metal, and an insulator's response then doesn't apply to it.", "The indices and the reflectance, at normal incidence, hold well below the gap and above the vibrations, and the polarisability is by Clausius and Mossotti's relation. A single permittivity is a mean over directions, and the single index and the reflectance follow from the mean electronic permittivity. The principal indices are listed lowest first, and the birefringence is their spread.", "Tensors have x along a and y in the plane of a and b, and a Born tensor is that of the atom at its site's listed position, with a row for each direction of the field. An element's sites are numbered in the structure's order.", "The listed frequencies are harmonic, at Γ and transverse, with each degenerate set given once. Stability away from Γ wasn't calculated.", "The static permittivity is for a cell that keeps its shape, so it leaves out any part from a piezoelectric strain.", "The remaining notes are on the crystal's structure and ground state.", "r²SCAN can give a metal moments that are too large, or that the real one lacks, and can choose the wrong order."], "caution": "Some of these results are doubtful; see the notes after them.", "structure": {"cell": {"a": 12.232, "b": 6.979, "c": 7.165, "beta": 124.82}, "sites": [["Cu", "2a", 0, 0, 0], ["Al", "2a", 0.2568, 0, 0.7612], ["Al", "2a", 0.6233, 0, 0.8801], ["Cr", "2a", 0.6273, 0, 0.3699], ["Ti", "4b", 0.3657, 0.2808, 0.3686], ["S", "2a", 0.3811, 0, 0.6169], ["S", "2a", 0.3822, 0, 0.1485], ["S", "2a", 0.8608, 0, 0.1102], ["S", "2a", 0.8636, 0, 0.6192], ["S", "4b", 0.1174, 0.2619, 0.6189], ["S", "4b", 0.1265, 0.2668, 0.1263]], "relaxed_in": "r²SCAN", "starting_structure": "a calculated one from the Materials Project"}, "values": {"static_permittivity": 12.2, "electronic_permittivity": 7.46, "ionic_permittivity": 4.79, "refractive_index": 2.73, "principal_refractive_indices": [2.69, 2.719, 2.785], "birefringence": 0.096, "reflectance_below_the_gap": 0.215, "electronic_polarisability_Å3_per_formula_unit": 41.7, "static_permittivity_tensor": [[11.4, 0, -0.1], [0, 14.3, 0], [-0.1, 0, 11.1]], "electronic_permittivity_tensor": [[7.36, 0, -0.06], [0, 7.76, 0], [-0.06, 0, 7.26]], "born_charges_e": [{"site": "Cu", "mean": 0.58, "tensor": [[0.61, 0, -0.04], [0, 0.72, 0], [-0.01, 0, 0.42]]}, {"site": "Al1", "mean": 2.82, "tensor": [[2.6, 0, 0.16], [0, 2.76, 0], [0.13, 0, 3.09]]}, {"site": "Al2", "mean": 3.08, "tensor": [[2.65, 0, -0.11], [0, 2.36, 0], [0.04, 0, 4.23]]}, {"site": "Cr", "mean": 2.03, "tensor": [[2.92, 0, -0.35], [0, 1.48, 0], [-0.47, 0, 1.7]]}, {"site": "Ti", "mean": 3.32, "tensor": [[3.09, -0.73, -0.03], [-0.42, 4.42, -0.23], [0.07, -0.45, 2.45]]}, {"site": "S1", "mean": -2.17, "tensor": [[-2.28, 0, 0.23], [0, -2.31, 0], [0.22, 0, -1.91]]}, {"site": "S2", "mean": -2.16, "tensor": [[-1.98, 0, -0.12], [0, -2.22, 0], [-0.1, 0, -2.3]]}, {"site": "S3", "mean": -2.03, "tensor": [[-1.19, 0, 0.22], [0, -2.82, 0], [-0.36, 0, -2.08]]}, {"site": "S4", "mean": -1.74, "tensor": [[-2.09, 0, 0.08], [0, -2.54, 0], [0.22, 0, -0.58]]}, {"site": "S5", "mean": -2.07, "tensor": [[-1.93, 0.11, -0.06], [0.14, -2.33, 0.3], [-0.07, 0.25, -1.94]]}, {"site": "S6", "mean": -1.45, "tensor": [[-1.77, 0.45, 0.05], [0.11, -0.8, -0.14], [0.16, 0.2, -1.79]]}], "infrared_active_frequencies_cm-1": [103, 119, 122, 131, 133, 135, 149, 161, 172, 175, 187, 197, 206, 220, 232, 234, 240, 255, 255, 256, 280, 286, 288, 292, 298, 304, 309, 310, 313, 323, 323, 384, 394, 399, 401, 402, 410, 412, 420], "permittivity_that_each_adds": [0.23, 0.12, 0.01, 0.01, 0.02, 0.01, 0.19, 0.0, 0.02, 0.0, 0.01, 0.07, 0.04, 0.1, 0.01, 0.0, 0.32, 0.05, 0.11, 0.16, 0.15, 0.16, 0.08, 0.65, 0.06, 0.49, 0.18, 0.0, 0.1, 0.36, 0.09, 0.04, 0.18, 0.04, 0.12, 0.09, 0.14, 0.23, 0.15], "other_optical_frequencies_cm-1": [], "highest_polar_longitudinal_frequency_cm-1": 456}, "ground_state": {"method": "r²SCAN", "program": "dft", "energy_above_hull_meV_per_atom": 28, "magnetic_order": "antiferromagnetic"}, "notes_on_the_results": {"notes": ["In r²SCAN the gap is under 0.3 eV, so the crystal was relaxed again in r²SCAN+U, with a U of 1 eV on Cr and 1.4 eV on Ti. These results are for that crystal, and the structure that is given is the one from which it began. The new cell is 1.9% larger, and its gap on the k-mesh is 0.76 eV.", "Of the 4.79 that the ions add to the mean permittivity, 0.65 comes from the vibration at 292 cm⁻¹ (kinetic energy 58% S, 30% Ti and 11% Al) and 0.49 from that at 304 cm⁻¹ (55% S and 32% Cr). The lowest vibration that adds 0.1 or more is at 103 cm⁻¹ (61% Cu, 24% S and 13% Ti), and adds 0.23. The polar vibrations' mean frequency, weighted by what each adds and taken over inverse squares, is 231 cm⁻¹.", "The lowest optical vibration's kinetic energy is 61% Cu, 24% S and 13% Ti, and the highest one's 49% S and 45% Al.", "The crystal has no gap in r²SCAN, and a separate run found one of 1.18 eV in HSE06.", "Where the gap without exact exchange is narrow or closed, as it is here, HSE06's electronic permittivity can be far off.", "A comparison in PBEsol, with a U of 2.8 eV on Cr and 4 eV on Ti, on the crystal relaxed again, gave no result. One of its runs stopped before its end. That relaxation, and any run in PBEsol with phonons or Berry phases, count in this record's times, but not in its values.", "The remaining notes are on the crystal's structure and ground state.", "The ground state's bands, in r²SCAN, touch or overlap only slightly, and that functional can close a real gap."]}, "run_times": {"this_property": ["r²SCAN+U single point, 4 runs (28 atoms, spin-polarised): from 19 s (24 k-points) to 86 s (72 k-points) on 16 vCPUs (AMD EPYC), summing to 3.2 min.", "r²SCAN+U search for the lowest filling of the orbitals (28 atoms, 6 k-points, spin-polarised, light settings): 9.2 min on 4 vCPUs (Intel Xeon).", "r²SCAN+U relaxation (28 atoms, 36 k-points, spin-polarised, 8 steps): 67 s on 16 vCPUs (AMD EPYC).", "r²SCAN+U single point with band energies, 3 runs (28 atoms, 72 k-points, spin-polarised): from 27 s (bands at 15 k-points) to 1.8 min (bands at 143 k-points) on 16 vCPUs (AMD EPYC), summing to 3.1 min.", "r²SCAN+U finite-difference Γ-point phonons with their ground state (28 atoms, 72 k-points, spin-polarised): 4.1 h on 16 vCPUs (Intel Xeon).", "r²SCAN+U single point with Berry-phase polarisation, 85 runs (28 atoms, 144 k-points, spin-polarised): 78 s to 9.8 min each on 16 vCPUs, summing to 4.7 h.", "HSE06 single point (28 atoms, 18 k-points, spin-polarised): 1.9 h on 16 vCPUs (Intel Xeon).", "HSE06 DFPT permittivity and Born charges with their ground state (28 atoms, 18 k-points, further k-points of its own for the field's response, spin-polarised): 40 min on 32 vCPUs (Intel Xeon).", "PBEsol+U single point, 4 runs (28 atoms, spin-polarised): from 15 s (24 k-points) to 37 s (84 k-points) on 16 vCPUs (AMD EPYC), summing to 98 s.", "PBEsol+U search for the lowest filling of the orbitals (28 atoms, 4 k-points, spin-polarised, light settings): 3.3 min on 4 vCPUs (Intel Xeon).", "PBEsol+U relaxation (28 atoms, 36 k-points, spin-polarised, 5 steps): 32 s on 16 vCPUs (AMD EPYC).", "PBEsol+U single point with band energies, 2 runs (28 atoms, 84 k-points, spin-polarised): 36 s (bands at 29 k-points) and 74 s (bands at 155 k-points) on 16 vCPUs (AMD EPYC).", "PBEsol+U DFPT Γ-point phonons, permittivity and Born charges with their ground state, unfinished (28 atoms, 48 k-points, spin-polarised): 10 h on 16 vCPUs (Intel Xeon).", "Together these used 356 vCPU-hours."]}}